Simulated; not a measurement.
{"formula": "LaIn2S4", "space_group": "Cmcm", "property": "orbital make-up of the electronic states", "method": {"name": "r²SCAN, with Löwdin's projections of the states", "program": "our DFT code", "known_error": "In our tests on 61 crystals, our DFT code and VASP agreed within 0.05 eV on a centre and 1 point on a share nine times in ten, but another choice of orbitals often changes a share by 10 to 60% of itself, and typically moves a centre by 0.1 eV, or by 0.3 for an early metal's d and 0.7 for a metal's p."}, "notes": ["Our DFT code projects the states on free atoms' orbitals, made orthogonal by Löwdin's method, and our own script averages over energy, so counts and shares are approximate.", "A shell's centre is the mean energy of the middle 80% of its filled states, over all its element's atoms, and its marks are the means around their 10% and 90% points. Its count includes its share of the bonds, so a formally empty shell has one too.", "Energies are from the Fermi level, and states are counted down to −12 eV, or −17 for La 5d, In 5s, In 5p and S 3p. A shell may have gaps between its marks, so its centre is a mean and needn't be a level. Weight in a distant band can pull a mark far out, and the centre too.", "Densities of states are of both spins, and are converged to about 5%, except beside narrow peaks and in dips. Those at the Fermi level are averaged over about 0.1 eV, so beside a steep edge they take in its tail.", "The rest of the states lies in shells that aren't named, such as most elements' outer s, or in no orbital, as between the atoms. Most metals' empty p shells aren't projected on, so their neighbours' counts and shares take in part of that weight.", "The d shell of La is wide enough to take in part of the neighbours' states, so its weight in the filled states and at the Fermi level can be too high.", "The f shell of La is empty in the free atom, so its count is mixed in from other states, and its weight in the filled states and at the Fermi level depends much on the projection.", "These states are calculated without spin–orbit coupling, which would split In 5p."], "structure": {"cell": {"a": 3.962, "b": 12.697, "c": 12.954}, "sites": [["La", "4c", 0, 0.1126, 0.25], ["In", "8f", 0, 0.3692, 0.0634], ["S", "4a", 0, 0, 0], ["S", "4c", 0, 0.4471, 0.25], ["S", "8f", 0, 0.2772, 0.6174]], "relaxed_in": "r²SCAN", "starting_structure": "a calculated one from the Alexandria database"}, "values": {"filled_shells": {"La 5d": {"electrons_per_atom": 1.7, "centre_eV": null, "lower_mark_eV": null, "upper_mark_eV": -2.4}, "La 4f": {"electrons_per_atom": 0.2, "centre_eV": -3.25, "lower_mark_eV": -5.1, "upper_mark_eV": -1.1}, "In 5s": {"electrons_per_atom": 1.1, "centre_eV": -6.06, "lower_mark_eV": -11.8, "upper_mark_eV": -0.4}, "In 5p": {"electrons_per_atom": 1.4, "centre_eV": null, "lower_mark_eV": null, "upper_mark_eV": -3.6}, "S 3p": {"electrons_per_atom": 4.6, "centre_eV": -4.02, "lower_mark_eV": -6.4, "upper_mark_eV": -2.7}}, "states_at_the_fermi_level_per_eV_per_atom": 0.24, "mean_states_per_eV_per_atom_in_ranges_from_the_fermi_level": {"−1.5 to 0 eV": 0.095, "−0.3 to 0 eV": 0.19, "0 to 0.3 eV": 0.27, "0 to 1.5 eV": 0.66}, "shares_at_the_fermi_level_percent": {"In 5s": 42, "S 3p": 28, "La 5d": 12, "In 5p": 5, "La 4f": 4, "the rest": 9}, "states_at_the_fermi_level_per_eV_per_atom_of_its_element": {"La 5d": 0.21, "La 4f": 0.065, "In 5s": 0.36, "In 5p": 0.045, "S 3p": 0.12}}, "ground_state": {"method": "r²SCAN", "program": "our DFT code", "energy_above_hull_meV_per_atom": 83, "magnetic_order": "none"}, "notes_on_the_results": {"notes": ["Part of La 5d lies far down, among the s bands, which pull its lower mark down to −12.9 eV, and can pull its centre too, which comes out at −5.00 eV, so neither is given as a value.", "Part of In 5p lies far down, among the s bands, which pull its lower mark down to −14.2 eV, and can pull its centre too, which comes out at −7.44 eV, so neither is given as a value.", "Within 1.5 eV of the Fermi level the density of states, per eV and atom and averaged over about 0.1 eV, is highest (4.14) at the upper end of that range. Unaveraged, it is under 0.002, as in a gap or a very light band, from about −2.33 to −1.33 eV."]}, "run_times": {"this_property": ["Our DFT code, r²SCAN single point with density of states (14 atoms, 243 k-points, 1,445-point k-mesh for the density of states): 35 s on 16 vCPUs (AMD EPYC)."]}}